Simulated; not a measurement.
{"formula": "BaRh6Bi4", "space_group": "P-6m2", "property": "Bader charges", "method": {"name": "r²SCAN, with Bader's analysis of the density", "program": "our DFT code", "known_error": "In our tests on over 100 crystals, our DFT code's and VASP's mean charges of an element differed by 0.01 e in the median, and by about 0.3 e at most, in perchlorates, where our DFT code's match a calculation with all the electrons."}, "notes": ["Sites are numbered by element in the order of the structure's list, and are given only where an element's atoms differ by 0.05 e or more.", "A Bader charge is not an oxidation state: in a salt it's usually smaller, and in an alloy it also counts how the atoms share the space.", "Our own script averages the atoms' charges, and gives any maximum of the density on a bond between two like atoms of a non-metal or metalloid to those atoms.", "Electrons between the atoms, as in an electride, count as an atom's unless the density has a maximum there.", "The values leave out spin–orbit coupling."], "structure": {"cell": {"a": 7.808, "c": 4.247}, "sites": [["Ba", "1a", 0, 0, 0], ["Rh", "3j", 0.5378, 0.4622, 0], ["Rh", "3k", 0.2064, 0.7936, 0.5], ["Bi", "1c", "1/3", "2/3", 0], ["Bi", "3k", 0.8079, 0.1921, 0.5]], "relaxed_in": "r²SCAN", "starting_structure": "a calculated one from the Alexandria database"}, "values": {"mean_charges_e": {"Ba": 1.2, "Rh": -0.4, "Bi": 0.3}, "charges_of_unlike_sites_e": {"Rh1": -0.35, "Rh2": -0.45, "Bi1": 0.5, "Bi2": 0.23}, "mean_basin_volumes_Å3": {"Ba": 24.0, "Rh": 19.2, "Bi": 21.3}}, "ground_state": {"method": "r²SCAN", "program": "our DFT code", "energy_above_hull_meV_per_atom": 100, "magnetic_order": "none"}, "run_times": {"this_property": ["Our DFT code, r²SCAN single point with Bader charges (11 atoms, 588 k-points): 97 s on 4 vCPUs (Intel Xeon)."]}}